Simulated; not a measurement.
{"formula": "K3LaTe2O9", "space_group": "P6_3/mmc", "property": "spin–orbit splittings at the band edges", "method": {"name": "r²SCAN with spin–orbit coupling", "program": "dft", "known_error": "In our tests on 11 semiconductors with no atom heavier than tellurium, r²SCAN's split-off energies were typically 5% under the measured ones (in Carrier and Wei, arXiv:cond-mat/0403409), while its gaps are usually too narrow, and its spin splittings have had only one test against measurement (Sakano et al., arXiv:1205.3005)."}, "notes": ["The bands, and so the gap, were made self-consistent with spin–orbit coupling, with no atom moved.", "The crystal has an inversion, which with time reversal keeps every level twofold, so no band's spins are split.", "The remaining notes are on the crystal's structure and ground state.", "The gap in r²SCAN is typically 20 to 30% too narrow, by our tests."], "structure": {"cell": {"a": 6.075, "c": 15.1}, "sites": [["K", "2b", 0, 0, 0.25], ["K", "4f", "1/3", "2/3", 0.1172], ["La", "2a", 0, 0, 0], ["Te", "4f", "1/3", "2/3", 0.6561], ["O", "6h", 0.5288, 0.0576, 0.25], ["O", "12k", 0.1794, 0.3588, 0.5946]], "relaxed_in": "r²SCAN", "starting_structure": "a measured one from the Crystallography Open Database"}, "values": {"r²SCAN_gap_without_the_coupling_eV": 3.62, "r²SCAN_gap_with_the_coupling_eV": 3.63, "valence_top_at": "Γ", "conduction_bottom_at": "Γ", "valence_spin_splitting_meV": 0, "valence_spin_splitting_coefficient_α_eV_Å": 0, "conduction_spin_splitting_meV": 0, "conduction_spin_splitting_coefficient_α_eV_Å": 0}, "ground_state": {"method": "r²SCAN", "program": "dft", "energy_above_hull_meV_per_atom": 0, "magnetic_order": "none"}, "notes_on_the_results": {"notes": ["Without the coupling, neither edge is a threefold level that lies clear of the other bands, so no split-off energy is given."]}, "run_times": {"this_property": ["r²SCAN+SOC single point with band energies (30 atoms, 32 k-points, with a search for the band edges over many further k-points): 22 s on 16 vCPUs (AMD EPYC)."]}}